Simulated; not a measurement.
{"formula": "Ba2Zr6BCl17", "space_group": "I4/m", "property": "lattice thermal conductivity", "of": {"temperature_K": 300}, "method": {"name": "the phonons' Boltzmann equation with three-phonon, four-phonon and isotope scattering, and wave-like tunnelling between branches, on forces from r²SCAN+rVV10", "program": "The DFT code, phono3py 4.13 and FourPhonon 1.3, with our own scripts for the force constants", "known_error": "In our test of r²SCAN near 300 K on 44 crystals that are bonded in three dimensions, it lay typically 13% above single crystals' measured values and 50% above polycrystals', and one in ten was off by a factor of 2."}, "notes": ["The conductivity is a mean over directions, for the perfect lattice as it is at 0 K, whether or not that survives to this temperature.", "The force constants were fitted to the forces in 54 randomly displaced supercells, with Born charges found by perturbation theory with r²SCAN.", "The strongest bonds set the cubic forces' share, which says little of a loosely held atom.", "The carriers' medians are weighted by the heat that each mode carries, and that of the free path needn't be the product of the other two. These medians follow whichever modes still carry the heat, so more scattering can raise them.", "Branches are counted from the lowest at each wavevector.", "The phonons' mesh has 250 wavevectors, and a listed mode's share of the heat is that of all its equivalent wavevectors together. The modes nearest Γ also stand for the longer waves that the mesh misses, so their shares, and those of the lowest frequencies, depend on the mesh. The four-phonon rates are sampled at random, so the lifetime and share of a mode that is scattered mostly that way can be far off.", "Tunnelling between branches is in the conductivity, and is left out of the shares of the heat and of the medians.", "An element's sites are numbered in the order in which the structure lists them.", "Wavevectors q are in the reciprocal axes of the conventional cell.", "The remaining notes are on the crystal's structure and ground state.", "The gap of a halide in r²SCAN+rVV10 is typically 25 to 35% too narrow, by our tests."], "structure": {"cell": {"a": 11.404, "c": 9.893}, "sites": [["Ba", "4d", 0, 0.5, 0.25], ["Zr", "4e", 0, 0, 0.2342], ["Zr", "8h", 0.0741, 0.187, 0], ["B", "2a", 0, 0, 0], ["Cl", "2b", 0, 0, 0.5], ["Cl", "8h", 0.1249, 0.7106, 0], ["Cl", "8h", 0.1444, 0.4093, 0], ["Cl", "16i", 0.0827, 0.2088, 0.2557]], "relaxed_in": "r²SCAN+rVV10", "starting_structure": "a measured one from the Crystallography Open Database"}, "values": {"conductivity_W_per_m_K": 0.69, "conductivity_by_axis_W_per_m_K": {"a": 0.63, "b": 0.63, "c": 0.79}, "isotopically_pure_conductivity_W_per_m_K": 0.71, "conductivity_in_100_nm_grains_W_per_m_K": 0.57, "conductivity_by_axis_within_one_100_nm_grain_W_per_m_K": {"a": 0.51, "b": 0.51, "c": 0.69}, "frequency_below_which_heat_is_carried_in_100_nm_grains_cm-1": {"50%": 33, "90%": 211}, "percent_of_heat_by_the_lowest_three_branches_in_100_nm_grains": 56, "lattice_thermal_diffusivity_mm2_per_s": 0.45, "isochoric_heat_capacity_MJ_per_m3_K": 1.53, "heat_carriers": {"median_free_path_nm": 15, "median_speed_km_per_s": 1.6, "median_lifetime_ps": 8.9, "percent_of_heat_capacity_that_carries_half_the_heat": 0.53}, "frequency_below_which_heat_is_carried_cm-1": {"50%": 27, "90%": 191}, "percent_of_heat_by_frequency_cm-1": {"0 to 25": 43, "25 to 50": 26, "50 to 75": 8, "75 to 100": 2, "100 to 125": 2, "125 to 150": 4, "150 to 175": 3, "175 to 200": 4, "200 to 225": 4, "225 to 250": 1, "over 250": 4}, "percent_of_heat_by_branch": {"1": 25, "2": 23, "3": 16, "4": 2, "5": 1, "6": 1, "7 to 78": 31}, "modes_that_carry_the_most_heat": [{"branch": 1, "at": "q = (1/5, 0, 0)", "equivalent_wavevectors": 4, "frequency_cm-1": 11, "speed_km_per_s": 1.9, "lifetime_ps": 59, "percent_of_heat": 6.9}, {"branch": 2, "at": "q = (1/5, 0, 0)", "equivalent_wavevectors": 4, "frequency_cm-1": 12, "speed_km_per_s": 2.0, "lifetime_ps": 43, "percent_of_heat": 5.6}, {"branch": 3, "at": "q = (1/5, 0, 0)", "equivalent_wavevectors": 4, "frequency_cm-1": 20, "speed_km_per_s": 3.1, "lifetime_ps": 12, "percent_of_heat": 4.0}, {"branch": 1, "at": "q = (1/5, 0, 1/5)", "equivalent_wavevectors": 8, "frequency_cm-1": 16, "speed_km_per_s": 1.6, "lifetime_ps": 24, "percent_of_heat": 4.0}, {"branch": 3, "at": "q = (1/5, 1/5, 0)", "equivalent_wavevectors": 4, "frequency_cm-1": 26, "speed_km_per_s": 2.7, "lifetime_ps": 16, "percent_of_heat": 3.5}, {"branch": 2, "at": "q = (1/5, 0, 1/5)", "equivalent_wavevectors": 8, "frequency_cm-1": 21, "speed_km_per_s": 2.1, "lifetime_ps": 13, "percent_of_heat": 3.5}, {"branch": 2, "at": "q = (0, 0, 1/5)", "equivalent_wavevectors": 2, "frequency_cm-1": 13, "speed_km_per_s": 1.8, "lifetime_ps": 42, "percent_of_heat": 2.7}, {"branch": 1, "at": "q = (0, 0, 1/5)", "equivalent_wavevectors": 2, "frequency_cm-1": 13, "speed_km_per_s": 1.8, "lifetime_ps": 42, "percent_of_heat": 2.7}], "heat_capacity_weighted_anharmonic_linewidth_percent_of_frequency": 2.3, "cubic_forces_at_classical_thermal_displacements_percent_of_harmonic": 17, "four_phonon_percent_of_heat_carrying_phonons_scattering": 17, "tunnelling_percent_of_conductivity": 23}, "ground_state": {"method": "r²SCAN+rVV10", "program": "dft", "energy_above_hull_meV_per_atom": 0, "magnetic_order": "none"}, "notes_on_the_results": {"notes": ["The conductivity would be 20% higher without four-phonon scattering, and unchanged in the relaxation-time approximation.", "Our own correction for the longest sound waves, which phono3py's mesh samples poorly, gives 13% of the conductivity.", "The grains' walls are taken to scatter every phonon. The conductivity in grains includes 0.16 W/(m K) of tunnelling, which was calculated again with the walls' scattering added to the modes' widths. The values by axis within one grain include tunnelling.", "Tunnelling isn't calculated again for the mean values without four-phonon scattering and with one isotope of each element, but is held at 0.16 W/(m K).", "By the fitted force constants, the lowest optical mode at Γ is 41 cm⁻¹, with 65% of its kinetic energy on Ba and 26% on Cl (14% on Cl4); and the lowest mode of the waves that double the cell, at q = (1/2, 0, 1/2), is 25 cm⁻¹, with 52% of its kinetic energy on Cl (21% on Cl4 and 14% on Cl3), 31% on Ba and 17% on Zr (13% on Zr2). Under 40 cm⁻¹ the fit can be off by tens of cm⁻¹, and can hide a weak instability. A mode can be low because its atoms are heavy, so these shares needn't show which atom is held most loosely.", "A separate calculation of its harmonic spectrum, by frozen waves, found no imaginary mode at its own wavevectors."]}, "run_times": {"this_property": ["Drawing of randomly displaced supercells: 2 s on 4 vCPUs (AMD EPYC).", "r²SCAN+rVV10 single point, 58 runs: from 16 s (78 atoms, 4 k-points) to 77 s (130 atoms, 2×2×2 k-mesh) on 16 vCPUs, summing to 30 min.", "r²SCAN DFPT permittivity and Born charges with their ground state (26 atoms, 32 k-points, further k-points of its own for the field's response): 51 s on 16 vCPUs (AMD EPYC).", "phono3py and FourPhonon, phonon Boltzmann transport with three-phonon scattering and randomly sampled four-phonon processes, after a fit of force constants to given forces (26 atoms, 250 three-phonon q-points): 6.6 min on 16 vCPUs (AMD EPYC).", "Together these used 9.9 vCPU-hours."]}}